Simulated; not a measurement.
{"series": "In on B's site in different crystals, at a charge of 0, as a scatterer of heat", "what_changes": "the host, in order of its own conductivity", "about": "These values are gathered from the members' own records, and the series may have further members that aren't given here. A pair of members is compared in the methods that have both. The methods disagree on it if two put it in opposite orders, each by more than any stated margin, and it's otherwise too close to tell if one is within that margin. Signs are counted likewise. A percentage is null where the mean size is within the margin. Agreement between methods doesn't show that they're right.", "quantities": [{"quantity": "the thermal resistivity that 1e20 defects per cm³ add at 300 K, in m K/kW", "methods_and_checks": ["Each value is from VASP's force constants in that method, our T-matrix for one defect, and phono3py's Boltzmann equation, with our own sum over the three lowest branches. HSE06 and PBEsol take part of their force constants from r²SCAN, so the three aren't independent. Scattering by free carriers is left out, and for dopants that give them the measured added resistivity is typically four times r²SCAN's. For other impurities r²SCAN's is typically off by a factor of 1.6, either way. Both missed our pass mark of 1.5. Defects nearly always lower the conductivity, so the tally of signs says little here."], "members": [{"member": "BP", "r²SCAN": 5.36, "HSE06": 5.04, "PBEsol": 5.25}, {"member": "cubic BN", "r²SCAN": 2.2, "HSE06": 2.05, "PBEsol": 2.07}, {"member": "BAs", "r²SCAN": 7.35, "HSE06": 7.06, "PBEsol": 7.03}], "agreement": {"all methods": {"on_each_member's_sign": {"agree": 3, "disagree": 0}, "on_each_pair's_order": {"agree": 3, "disagree": 0}}, "HSE06 against r²SCAN": {"on_each_member's_sign": {"agree": 3, "disagree": 0}, "on_each_pair's_order": {"agree": 3, "disagree": 0}, "mean_difference": -0.253, "mean_absolute_difference_as_percent_of_the_mean_size": 5.1, "mean_absolute_difference_in_changes_between_members_as_percent_of_their_mean_size": 3.3}, "PBEsol against r²SCAN": {"on_each_member's_sign": {"agree": 3, "disagree": 0}, "on_each_pair's_order": {"agree": 3, "disagree": 0}, "mean_difference": -0.187, "mean_absolute_difference_as_percent_of_the_mean_size": 3.8, "mean_absolute_difference_in_changes_between_members_as_percent_of_their_mean_size": 4.1}}}, {"quantity": "the fall in the conductivity, as a mean over directions, at 300 K with 1e20 defects per cm³, in per cent", "methods_and_checks": ["Each value is from VASP's force constants in that method, our T-matrix for one defect, and phono3py's Boltzmann equation, with our own sum over the three lowest branches. HSE06 and PBEsol take part of their force constants from r²SCAN, so the three aren't independent. Scattering by free carriers is left out, and for dopants that give them the measured added resistivity is typically four times r²SCAN's. For other impurities r²SCAN's is typically off by a factor of 1.6, either way. Both missed our pass mark of 1.5. Defects nearly always lower the conductivity, so the tally of signs says little here."], "members": [{"member": "BP", "r²SCAN": 70.7, "HSE06": 72.1, "PBEsol": 71.4}, {"member": "cubic BN", "r²SCAN": 63.4, "HSE06": 64.3, "PBEsol": 63.6}, {"member": "BAs", "r²SCAN": 91.4, "HSE06": 91.9, "PBEsol": 89.8}], "agreement": {"margin": 1.0, "all methods": {"on_each_member's_sign": {"agree": 3, "disagree": 0}, "on_each_pair's_order": {"agree": 3, "disagree": 0}}, "HSE06 against r²SCAN": {"on_each_member's_sign": {"agree": 3, "disagree": 0}, "on_each_pair's_order": {"agree": 3, "disagree": 0}, "mean_difference": 0.933, "mean_absolute_difference_as_percent_of_the_mean_size": 1.2, "mean_absolute_difference_in_changes_between_members_as_percent_of_their_mean_size": 3.2}, "PBEsol against r²SCAN": {"on_each_member's_sign": {"agree": 3, "disagree": 0}, "on_each_pair's_order": {"agree": 3, "disagree": 0}, "mean_difference": -0.233, "mean_absolute_difference_as_percent_of_the_mean_size": 1.1, "mean_absolute_difference_in_changes_between_members_as_percent_of_their_mean_size": 8.2}}}, {"quantity": "the guest's mean stiffness against being moved alone, as a change in per cent from that of the atom that it replaces", "methods_and_checks": ["Each value is from VASP's force constants in that method, our T-matrix for one defect, and phono3py's Boltzmann equation, with our own sum over the three lowest branches. HSE06 and PBEsol take part of their force constants from r²SCAN, so the three aren't independent. Scattering by free carriers is left out, and for dopants that give them the measured added resistivity is typically four times r²SCAN's. For other impurities r²SCAN's is typically off by a factor of 1.6, either way. Both missed our pass mark of 1.5."], "members": [{"member": "BP", "r²SCAN": 1.0, "HSE06": -3.0, "PBEsol": -3.0}, {"member": "cubic BN", "r²SCAN": 25.0, "HSE06": 21.0, "PBEsol": 21.0}, {"member": "BAs", "r²SCAN": 6.0, "HSE06": 2.0, "PBEsol": 3.0}], "agreement": {"margin": 2.0, "all methods": {"on_each_member's_sign": {"agree": 1, "disagree": 0, "too_close_to_tell": 2}, "on_each_pair's_order": {"agree": 3, "disagree": 0}}, "HSE06 against r²SCAN": {"on_each_member's_sign": {"agree": 1, "disagree": 0, "too_close_to_tell": 2}, "on_each_pair's_order": {"agree": 3, "disagree": 0}, "mean_difference": -4.0, "mean_absolute_difference_as_percent_of_the_mean_size": 37.5, "mean_absolute_difference_in_changes_between_members_as_percent_of_their_mean_size": 0.0}, "PBEsol against r²SCAN": {"on_each_member's_sign": {"agree": 2, "disagree": 0, "too_close_to_tell": 1}, "on_each_pair's_order": {"agree": 3, "disagree": 0}, "mean_difference": -3.67, "mean_absolute_difference_as_percent_of_the_mean_size": 34.4, "mean_absolute_difference_in_changes_between_members_as_percent_of_their_mean_size": 4.2}}}]}